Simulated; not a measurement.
{"formula": "K2Na2TeS", "space_group": "P4mm", "property": "relaxed structure and formation energy", "method": {"name": "r²SCAN+rVV10", "program": "dft"}, "notes": ["A learned potential took the relaxation's first steps, and DFT finished it. No distortion of lower symmetry was looked for, except any that an order of spins or orbitals brings, so the crystal may be unstable against one.", "The values with spin–orbit coupling rest on a further run, with no atom moved. All the others leave it out.", "The hull is built from a list of measured and predicted phases of these elements, in the same method. Most of those were relaxed by a learned potential and then loosely by DFT, which in a few left the potential's cell as it was.", "A label such as K1 counts that element's sites, in the structure's order.", "The formation energy is relative to bcc K, bcc Na, trigonal Te and orthorhombic S₈.", "Our list of phases has no other structure of this formula, so none was compared.", "The gap in r²SCAN+rVV10 is typically 20 to 30% too narrow, by our tests.", "With spin–orbit coupling a gap in r²SCAN+rVV10 is usually too narrow, so it needn't be nearer the real one than the gap without."], "values": {"formation_energy_eV_per_atom": -1.222, "energy_above_hull_meV_per_atom": 36, "cohesive_energy_eV_per_atom": 2.84, "band_gap_eV": 2.52, "gap_is_direct": true, "least_direct_gap_eV": 2.52, "density_g_per_cm3": 2.64, "volume_Å3_per_atom": 29.7, "magnetic_order": "none", "formation_energy_with_spin_orbit_eV_per_atom": -1.219, "band_gap_with_spin_orbit_eV": 2.3, "least_direct_gap_with_spin_orbit_eV": 2.3, "dimensions_of_bonding": 3, "is_polar": true, "nearest_neighbours_Å": {"Na–S": 2.84, "Na–Te": 3.06, "K–S": 3.23, "K–Te": 3.41}, "neighbours": {"K1": "1 Te at 3.41 Å, 4 Na at 3.45 Å and 4 S at 3.51 Å", "K2": "1 S at 3.23 Å and 4 Te at 3.56 Å [KSTe₄ square pyramid]", "Na": "2 S at 2.84 Å and 2 Te at 3.06 Å [NaS₂Te₂ tetrahedron, angles 102 to 114°]", "Te": "4 Na at 3.06 Å and 5 K (1 at 3.41 and 4 at 3.56 Å)", "S": "4 Na at 2.84 Å and 5 K (1 at 3.23 and 4 at 3.51 Å)"}, "shortest_distances_of_other_pairs_Å": {"Na–Na": 3.37}, "lowest_mixture_of_other_formulas": [{"formula": "KNaS", "space_group": "Pnma", "share_of_atoms": 0.5, "formation_energy_eV_per_atom": -1.309, "structure_is_from": "the Materials Project"}, {"formula": "KNaTe", "space_group": "Pnma", "share_of_atoms": 0.5, "formation_energy_eV_per_atom": -1.207, "structure_is_from": "the Materials Project"}], "energy_above_that_mixture_meV_per_atom": 36}, "structure": {"cell": {"a": 4.772, "c": 7.825}, "sites": [["K", "1a", 0, 0, 0], ["K", "1b", 0.5, 0.5, 0.2908], ["Na", "2c", 0.5, 0, 0.681], ["Te", "1a", 0, 0, 0.4362], ["S", "1b", 0.5, 0.5, 0.8785]], "relaxed_in": "r²SCAN+rVV10", "before_relaxation": {"source": "a calculated one from the Open Quantum Materials Database", "space_group": "P4mm", "cell": {"a": 4.806, "c": 7.881}, "sites": [["K", "1a", 0, 0, 0], ["K", "1b", 0.5, 0.5, 0.292], ["Na", "2c", 0.5, 0, 0.6807], ["Te", "1a", 0, 0, 0.434], ["S", "1b", 0.5, 0.5, 0.8787]]}}, "notes_on_the_results": {"notes": ["Through its 2 Te and 2 S, Na shares edges with 4 Na, and corners with 4 Na (Na–Te/S–Na 102 to 114°). That count leaves out K.", "No moments survive from a start with parallel spins.", "The band gap is direct, at Γ."], "on_the_method": {"known_error": "On compounds with a large volume per atom in our tests, it missed measured formation enthalpies by 0.06 eV per atom and volumes by 1.7% on average. Its competing phases and elements may have used any of our builds. Put on one zero, their energies agreed within 0.13 meV per atom in nine of ten, but about one magnetic run in fifty ended in another state."}}, "run_times": {"relaxation_and_ground_state": ["The learned potential PET-MAD, first guess at the structure, which DFT may not use (6 atoms): 15 s on 4 vCPUs (AMD EPYC).", "r²SCAN+rVV10 single point, 3 runs (6 atoms): from 7 s (36 k-points) to 11 s (75 k-points, spin-polarised) on 4 vCPUs (Intel Xeon), summing to 28 s.", "r²SCAN+rVV10 relaxation (6 atoms, 75 k-points, 5 steps): 12 s on 4 vCPUs (Intel Xeon).", "r²SCAN+rVV10 single point with band energies, 3 runs (6 atoms, 75 k-points): from 6 s (bands at 5 k-points) to 17 s (bands at 58 k-points) on 4 vCPUs (Intel Xeon), summing to 32 s.", "r²SCAN+rVV10+SOC single point with band energies (6 atoms, 36 k-points, bands at 11 k-points): 19 s on 4 vCPUs (Intel Xeon).", "r²SCAN+rVV10+SOC single point with band energies (6 atoms, 36 k-points, with a search for the band edges over many further k-points): 9 s on 16 vCPUs (Intel Xeon).", "Together these used 9.5 vCPU-minutes."]}}